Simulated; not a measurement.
{"formula": "RuRh2In4", "space_group": "I4/mmm", "property": "relaxed structure and formation energy", "method": {"name": "r²SCAN", "program": "dft", "known_error": "On alloys and other crystals with few anions or none in our tests, it missed measured formation enthalpies by 0.05 eV per atom and volumes by 1.5% on average. Its competing phases and elements may have used any of our builds. Put on one zero, their energies agreed within 0.13 meV per atom in nine of ten, but about one magnetic run in fifty ended in another state."}, "notes": ["A learned potential took the relaxation's first steps, and DFT finished it. No distortion of lower symmetry was looked for, except any that an order of spins or orbitals brings, so the crystal may be unstable against one.", "The hull is built from a list of measured and predicted phases of these elements, in the same method. Most of those were relaxed by a learned potential and then loosely by DFT, which in a few left the potential's cell as it was.", "In our tests the cohesive energies of 22 transition metals missed by 0.4 eV per atom on average, and a compound carries its elements' errors in proportion.", "The states at the Fermi level are averaged over about 0.1 eV.", "The formation energy is relative to hcp Ru, fcc Rh and tetragonal In.", "Our list of phases has no other structure of this formula, so none was compared."], "structure": {"cell": {"a": 6.289, "c": 6.514}, "sites": [["Ru", "2a", 0, 0, 0], ["Rh", "4c", 0, 0.5, 0], ["In", "8f", 0.25, 0.25, 0.25]], "relaxed_in": "r²SCAN", "before_relaxation": {"source": "a calculated one from the Alexandria database", "space_group": "I4/mmm", "cell": {"a": 6.361, "c": 6.545}, "sites": [["Ru", "2a", 0, 0, 0], ["Rh", "4c", 0, 0.5, 0], ["In", "8f", 0.25, 0.25, 0.25]]}}, "values": {"formation_energy_eV_per_atom": -0.368, "energy_above_hull_meV_per_atom": 28, "cohesive_energy_eV_per_atom": 4.19, "band_gap_eV": 0.0, "states_at_fermi_level_per_eV_per_atom": 0.43, "unenhanced_sommerfeld_coefficient_mJ_per_K2_per_mol_of_atoms": 1.02, "density_g_per_cm3": 9.88, "volume_Å3_per_atom": 18.4, "magnetic_order": "none", "dimensions_of_bonding": 3, "is_polar": false, "nearest_neighbours_Å": {"Rh–In": 2.76, "Ru–In": 2.76}, "neighbours": {"Ru": "8 In at 2.76 Å and 4 Rh at 3.14 Å [distorted cuboctahedron]", "Rh": "8 In at 2.76 Å and 2 Ru at 3.14 Å", "In": "2 Ru at 2.76 Å, 4 Rh at 2.76 Å and 6 In (4 at 3.14 and 2 at 3.26 Å)"}, "shortest_distances_of_other_pairs_Å": {"Rh–Rh": 3.26}, "lowest_mixture_of_other_formulas": [{"formula": "Rh5In6", "space_group": "P-3m1", "share_of_atoms": 0.629, "formation_energy_eV_per_atom": -0.512, "structure_is_from": "our own calculations"}, {"formula": "RuIn3", "space_group": "P4_2/mnm", "share_of_atoms": 0.305, "formation_energy_eV_per_atom": -0.243, "structure_is_from": "the Materials Project"}, {"formula": "Ru", "share_of_atoms": 0.067}], "energy_above_that_mixture_meV_per_atom": 28}, "notes_on_the_results": {"notes": ["No lower state came from starting with parallel or opposed spins. The first, coarse run had moments, which died in the relaxation."]}, "run_times": {"relaxation_and_ground_state": ["The learned potential PET-MAD, first guess at the structure, which DFT may not use (7 atoms): 13 s on 4 vCPUs (AMD EPYC).", "r²SCAN single point, 11 runs: from 7 s (7 atoms, 256 k-points, light settings) to 35 s (14 atoms, 128 k-points, spin-polarised, light settings) on 4 vCPUs, summing to 3.4 min.", "r²SCAN relaxation, 2 runs (7 atoms, 7×7×7 k-mesh, spin-polarised, 5 steps): 12 s each on 16 vCPUs (AMD EPYC).", "r²SCAN single point with band energies (7 atoms, 7×7×7 k-mesh, bands at 163 k-points): 20 s on 4 vCPUs (AMD EPYC).", "Together these used 22 vCPU-minutes."]}}